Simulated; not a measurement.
{"step": "CH2CH2I* → CH2CHI* + H*", "face": "Ni(111)", "about": "Part of a network of reactions for the thermal atomic layer deposition of Ni on itself. The slab was cut from the crystal at rev-vdW-DF2's lattice (a = 3.497 Å), and is 6.1 Å thick, with its lowest 50% of atoms held. It's a magnet in rev-vdW-DF2, with up to 0.7 μB on an atom, and the learned potentials that proposed its structures take no spin. In rev-vdW-DF2's tests of this slab with Cl, CO and an adatom, a finer k-mesh than the energies' moved an energy of adsorption by up to 0.01 eV (0.8%), a wider cell (where the site was the same) by 0.007 eV (0.4%), and more held layers by 0.01 eV (0.6%), where the percentages are of those energies' mean size. r²SCAN+rVV10 makes the clean slab a stronger magnet than rev-vdW-DF2 does (0.81 μB an atom against 0.65), and can stand apart on it: counted from CH₄ and H₂, it puts a C atom 0.48 eV higher, against at most 0.13 on the pure metals without spin.", "method": "Plane-wave PAW DFT in our DFT code. rev-vdW-DF2 made the structures and vibrations, from starts that learned potentials proposed, and r²SCAN+rVV10, optB88-vdW and RPBE are single points on those structures. optB88-vdW is close kin to rev-vdW-DF2, so their agreement shows little, and RPBE has no dispersion, so it binds large fragments too weakly. A star marks what is adsorbed. Each fragment is alone in its cell on a clean face, where a film that grows is crowded and rough. Energies are electronic, with no zero-point energy unless they say so. The slab is Ni64, with its lowest 32 atoms held, in a cell of 0.85 nm² by 25 Å, with a dipole correction. Its k-mesh is 2×2 shifted for structures and 3×3 shifted for energies, which are extrapolated from a Gaussian smearing of 0.2 eV. Each energy had a search for lower electronic states. rev-vdW-DF2's also tested for a magnet, and the other methods have spin only where it found one. Wavenumbers are with the slab held still, so by the reduced mass the stretch of a bond to one of its atoms is too low, by up to about half where that atom is much the lighter. Reactants and products are each at their lowest found, and apart, from runs that aren't among those timed here. Atoms count as bonded within 1.22 times the sum of their covalent radii plus 0.1 Å, and hollows of different stacking aren't told apart.", "search": "The learned potential PET-MAD began 36 scans and 80 guesses with the bonds half made, and refined the lowest. Another learned potential climbed from 32 copies of the lowest tops. DFT tried 2 of the lowest paths, and a lower one may exist. Moves between sites and conformers are taken to be faster than the step. One calculator jumped between all these structures, which is the likely cause of any warning on its trajectory's energy.", "known_errors": ["Against 15 barriers of small molecules on Ru, Rh, Ir and NiAl, derived from measurements (three are those of functionals that match molecular beams, one of them RPBE), the mean absolute error was 0.41 eV (46% of the mean size) in rev-vdW-DF2, 0.50 (55%) in r²SCAN+rVV10, 0.35 (39%) in optB88-vdW and 0.16 (18%) in RPBE. On average rev-vdW-DF2 put the 7 from the gas 0.56 eV (77%) too low, the 5 splittings on the surface 0.29 eV (31%) too low and the 3 recombinations 0.28 eV (22%) too high. In rev-vdW-DF2, 29 differences between them of over 0.2 eV (0.87 on average) were 58% off, and 86% had the right sign. So rev-vdW-DF2 missed our pass mark (0.2 eV and 25%, with differences under 50% off and 85% right in sign). RPBE met it. Trends between faces are barely tested. No measured case had a halogen, a precursor or a large ligand, or was on Mo or a silicide.", "A random 162 steps were searched again on PET-MAD alone, about three times as hard and from another seed. In rev-vdW-DF2 its top was over 0.1 eV lower (about 14% of a typical barrier) in 24, and that much higher in 11. Only 10 of the lower ones were converged saddles that lead to the products, and those were at most 0.5 eV lower.", "As a test of the program alone, VASP made r²SCAN+rVV10 single points on the same structures for 1099 steps of smaller fragments without spin. Its barriers differed from our DFT code's by a mean 0.004 eV (0.6% of their mean size), and by at most 0.03."], "outcome": "On the lowest proposed path DFT couldn't converge this step's saddle, so the barrier is only an estimate, which may be too high or too low. The top is no stationary point: DFT relaxed it with its reacting coordinates held where PET-MAD's path was highest, and with springs on any other bond within the adsorbate that was about to part. ", "in_rev-vdW-DF2": {"apart": {"CH2CH2I*": "C to 3 Ni", "H*": "H to 3 Ni"}, "at_the_top": {"bonds_to_the_slab_Å": {"C1–Ni(s)": [2.12, 2.15, 2.17]}, "own_bonds_Å": {"C1–H2": 1.13, "C1–H3": 1.14, "C1–C4": 1.51, "C4–H5": 1.09, "C4–H6": 1.09, "C4–I7": 2.24}, "bader_charge_e": -0.3, "bader_charges_e": {"C1": -0.3, "H2": 0.02, "H3": 0.02, "C4": -0.1, "H5": 0.06, "H6": 0.06, "I7": -0.05}, "work_function_eV": {"clean": 5.33, "with_it": 5.5}, "d_band_centre_of_the_bonded_atoms_when_clean_eV": -1.46, "moment_of_the_cell_μB": {"clean": 41.45, "with_it": 41.0}, "largest_move_of_a_slab_atom_Å": 0.08, "wavenumbers_cm-1": "14 23 80 82 140 243 358 436 594 764 961 1034 1075 1186 1228 1259 1395 2578 2619 3007 3084", "structure_Å": "C1 0.00 0.00 1.67; H2 -0.89 -0.65 1.92; H3 0.89 -0.67 1.91; C4 0.02 1.16 2.63; H5 -0.88 1.78 2.61; H6 0.93 1.76 2.60; I7 0.02 0.37 4.73; Ni(s) -1.26 -0.72 0.06; Ni(s) -0.01 1.39 0.07; Ni(s) 1.24 -0.72 0.06"}}, "notes": ["CH2CHI* has no energy, as it relaxed to CH2CH* + I*.", "Past the top further bonds part, to give CH2CH* + H* + I*, so the path doesn't end at the equation's products, and any backward rate follows only from detailed balance."], "run_times": ["a search for a fragment's poses with the learned potential PET-MAD (71 atoms): 625 s on 16 vCPUs (Intel Xeon).", "a search for a step's saddles with the learned potential PET-MAD (71 atoms): 2,351 s on 16 vCPUs (Intel Xeon).", "rev-vdW-DF2 search for a saddle and its ends in our DFT code, with the learned potential PET-MAD choosing the steps, 2 runs (71 atoms): 1,812 to 7,412 s each on 16 vCPUs (AMD EPYC, Intel Xeon).", "rev-vdW-DF2 relaxation of a slab in our DFT code (64 atoms): 78 s on 16 vCPUs (AMD EPYC).", "rev-vdW-DF2 single point on a slab in our DFT code, with a search for lower electronic states, 3 runs (64 to 71 atoms): 123 to 357 s each on 16 vCPUs (AMD EPYC, Intel Xeon).", "r²SCAN+rVV10 single point on a slab in our DFT code, with a search for lower electronic states, 2 runs (64 to 71 atoms): 581 to 859 s each on 16 vCPUs (AMD EPYC, Intel Xeon).", "optB88-vdW single point on a slab in our DFT code, with a search for lower electronic states, 2 runs (64 to 71 atoms): 215 to 463 s each on 16 vCPUs (AMD EPYC, Intel Xeon).", "RPBE single point on a slab in our DFT code, with a search for lower electronic states, 2 runs (64 to 71 atoms): 187 to 298 s each on 16 vCPUs (Intel Xeon).", "searches for saddles and their ends with a learned potential, and not DFT (71 atoms): 26 s on one shared H100.", "rev-vdW-DF2 force constants of an adsorbate by finite differences in our DFT code, 2 runs (71 atoms): 264 to 608 s each on 16 vCPUs (AMD EPYC)."]}